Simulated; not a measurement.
{"formula": "ZrP2O7", "space_group": "Pa-3", "property": "band gap", "method": {"name": "HSE06, without phonons or spin–orbit coupling, but for the values that name the coupling", "program": "dft"}, "notes": ["HSE06's band edges were sought on its k-mesh, at points where the ground state's bands lie at or near their edges, and where its own levels pointed to a narrower gap. So a place that symmetry doesn't fix is usually taken from those bands, and is only rough.", "Coordinates of k are in the reciprocal axes of the conventional cell.", "The remaining notes are on the crystal's structure and ground state.", "A real form can lie above another if it is made at high pressure or temperature. DFT can also misrank two forms, as r²SCAN puts rutile above anatase, and hcp Co above bcc."], "structure": {"cell": {"a": 8.469}, "sites": [["Zr", "4a", 0, 0, 0], ["P", "8c", 0.3928, 0.3928, 0.3928], ["O", "4b", 0.5, 0.5, 0.5], ["O", "24d", 0.0572, 0.7241, 0.4217]], "relaxed_in": "r²SCAN", "starting_structure": "a calculated one from the Materials Project"}, "values": {"band_gap_eV": 6.5, "gap_type": "indirect", "valence_top_at": "near k = (0.4, 0, 0.13)", "conduction_bottom_at": "Γ", "least_direct_gap_eV": 6.57, "least_direct_gap_at": "Γ", "band_gap_with_spin_orbit_eV": 6.49}, "ground_state": {"method": "r²SCAN", "program": "dft", "energy_above_hull_meV_per_atom": 18, "band_gap_eV": 5.31, "magnetic_order": "none"}, "notes_on_the_results": {"notes": ["The gap with spin–orbit coupling is HSE06's, less the 0.01 eV that the coupling takes from the gap in r²SCAN on this structure.", "The remaining notes are on the crystal's structure and ground state.", "The crystal lies 18 meV per atom above another structure of this formula, one built by analogy with a form of HfP₂O₇, in space group P2_1/c."], "on_the_method": {"known_error": "In our tests on 19 crystals other than halides to which it gave over 6 eV, HSE06 missed the measured gap, mostly an edge of absorption, by 0.65 eV on average, and was usually too narrow."}}, "run_times": {"this_property": ["HSE06 single point with band energies (40 atoms, 3×3×3 k-mesh, bands at 2 k-points): 50 s on 16 vCPUs (AMD EPYC).", "r²SCAN+SOC single point with band energies (40 atoms, 3×3×3 k-mesh, with a search for the band edges over many further k-points): 24 s on 16 vCPUs (AMD EPYC).", "Together these used 20 vCPU-minutes.", "Of these, the runs added for a study of the band edges with spin–orbit coupling (methods run: r²SCAN+SOC) used 6.4 vCPU-minutes.", "A calculation may also rest on runs that weren't added for it."]}}